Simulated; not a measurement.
{"formula": "SrMnPtO6", "space_group": "P312", "property": "lattice thermal conductivity", "of": {"temperature_K": 300}, "method": {"name": "the phonons' Boltzmann equation with three-phonon, four-phonon and isotope scattering but none by spins, and wave-like tunnelling between branches, on forces from r²SCAN", "program": "The DFT code, phono3py 4.13 and FourPhonon 1.3, with our own scripts for the force constants", "known_error": "In our test of r²SCAN near 300 K on 44 crystals that are bonded in three dimensions, it lay typically 13% above single crystals' measured values and 50% above polycrystals', and one in ten was off by a factor of 2. None of those was a metal or a magnet, or held hydrogen."}, "notes": ["The crystal is taken as perfectly ordered, and any mixing of its elements on one kind of site, as in a solid solution, would usually lower the conductivity, and greatly if their masses differ widely.", "The conductivity is a mean over directions, for the perfect lattice as it is at 0 K, whether or not that survives to this temperature.", "The force constants were fitted to the forces in 78 randomly displaced supercells, without the long-range forces of Born charges, for which the crystal's gap in r²SCAN is too narrow.", "The forces are those of the antiferromagnetic state that was calculated, at 0 K. Heat that the spins carry is left out, and so is their scattering of phonons. That scattering would lower the lattice's part, above all where the spins are disordered. In our test at 300 K, MnF₂, MnO and MnTe, and NiO and Fe₂O₃ with a U, came out at 0.7 to 1.4 times their measured conductivities, but Cr₂O₃ at 3.4 times.", "The strongest bonds set the cubic forces' share, which says little of a loosely held atom.", "The carriers' medians are weighted by the heat that each mode carries, and that of the free path needn't be the product of the other two. These medians follow whichever modes still carry the heat, so more scattering can raise them.", "The carriers' speed along a direction is only its part that way, and the figures that name no direction are of the mean.", "Branches are counted from the lowest at each wavevector.", "The phonons' mesh has 1,089 wavevectors, and a listed mode's share of the heat is that of all its equivalent wavevectors together. The modes nearest Γ also stand for the longer waves that the mesh misses, so their shares, and those of the lowest frequencies, depend on the mesh.", "Tunnelling between branches is in the conductivity, and is left out of the shares of the heat and of the medians.", "The heat capacity and the diffusivity too are the vibrations' alone.", "Wavevectors q are in the reciprocal axes of the conventional cell.", "The values leave out spin–orbit coupling.", "The remaining notes are on the crystal's structure and ground state.", "With spin–orbit coupling a gap in r²SCAN is usually too narrow, so it needn't be nearer the real one than the gap without.", "The magnetic orders were compared without spin–orbit coupling, which is strong on Pt, and can change which is lowest.", "r²SCAN can choose the wrong magnetic order, or give one to a crystal that really has none."], "caution": "The crystal's structure or ground state is in some doubt; see the notes after the results.", "structure": {"cell": {"a": 5.086, "c": 5.348}, "sites": [["Sr", "1a", 0, 0, 0], ["Mn", "1d", "1/3", "2/3", 0.5], ["Pt", "1f", "2/3", "1/3", 0.5], ["O", "6l", 0.0113, 0.3863, 0.6979]], "relaxed_in": "r²SCAN", "starting_structure": "a calculated one from the Alexandria database"}, "values": {"conductivity_W_per_m_K": 6.1, "conductivity_by_axis_W_per_m_K": {"a": 7.5, "b": 7.5, "c": 3.4}, "isotopically_pure_conductivity_W_per_m_K": 6.2, "conductivity_in_100_nm_grains_W_per_m_K": 4.5, "conductivity_by_axis_within_one_100_nm_grain_W_per_m_K": {"a": 5.5, "b": 5.5, "c": 2.4}, "frequency_below_which_heat_is_carried_in_100_nm_grains_cm-1": {"50%": 74, "90%": 204}, "percent_of_heat_by_the_lowest_three_branches_in_100_nm_grains": 74, "lattice_thermal_diffusivity_mm2_per_s": 2.6, "isochoric_heat_capacity_MJ_per_m3_K": 2.36, "heat_carriers": {"median_free_path_nm": 23, "median_speed_km_per_s": 2.5, "median_lifetime_ps": 9.6, "percent_of_heat_capacity_that_carries_half_the_heat": 2.3}, "heat_carriers_along_the_best_direction": {"median_speed_km_per_s": 2.0, "median_lifetime_ps": 9.1, "percent_of_heat_capacity_that_carries_half_the_heat": 1.5}, "heat_carriers_along_the_worst_direction": {"median_speed_km_per_s": 1.6, "median_lifetime_ps": 12, "percent_of_heat_capacity_that_carries_half_the_heat": 0.68}, "frequency_below_which_heat_is_carried_cm-1": {"50%": 65, "90%": 178}, "percent_of_heat_by_frequency_cm-1": {"0 to 50": 34, "50 to 100": 46, "100 to 150": 8, "150 to 200": 5, "200 to 250": 1, "250 to 300": 3, "over 300": 4}, "percent_of_heat_by_branch": {"1": 23, "2": 26, "3": 31, "4": 2, "5": 1, "6": 4, "7 to 27": 12}, "modes_that_carry_the_most_heat": [{"branch": 3, "at": "q = (1/11, 0, 0)", "equivalent_wavevectors": 6, "frequency_cm-1": 41, "speed_km_per_s": 5.9, "lifetime_ps": 44, "percent_of_heat": 8.4}, {"branch": 3, "at": "q = (1/11, 0, 1/9)", "equivalent_wavevectors": 12, "frequency_cm-1": 49, "speed_km_per_s": 5.3, "lifetime_ps": 12, "percent_of_heat": 3.3}, {"branch": 2, "at": "q = (1/11, 0, 1/9)", "equivalent_wavevectors": 12, "frequency_cm-1": 27, "speed_km_per_s": 2.7, "lifetime_ps": 40, "percent_of_heat": 3.0}, {"branch": 3, "at": "q = (0, 0, 1/9)", "equivalent_wavevectors": 2, "frequency_cm-1": 29, "speed_km_per_s": 4.1, "lifetime_ps": 69, "percent_of_heat": 2.4}, {"branch": 1, "at": "q = (1/11, 0, 1/9)", "equivalent_wavevectors": 12, "frequency_cm-1": 24, "speed_km_per_s": 3.1, "lifetime_ps": 21, "percent_of_heat": 2.0}, {"branch": 3, "at": "q = (2/11, 0, 1/9)", "equivalent_wavevectors": 12, "frequency_cm-1": 82, "speed_km_per_s": 4.9, "lifetime_ps": 11, "percent_of_heat": 1.9}, {"branch": 3, "at": "q = (1/11, 1/11, 0)", "equivalent_wavevectors": 6, "frequency_cm-1": 69, "speed_km_per_s": 5.4, "lifetime_ps": 15, "percent_of_heat": 1.9}, {"branch": 3, "at": "q = (1/11, 1/11, 1/9)", "equivalent_wavevectors": 6, "frequency_cm-1": 78, "speed_km_per_s": 5.3, "lifetime_ps": 12, "percent_of_heat": 1.4}], "heat_capacity_weighted_anharmonic_linewidth_percent_of_frequency": 1.4, "cubic_forces_at_classical_thermal_displacements_percent_of_harmonic": 15, "four_phonon_percent_of_heat_carrying_phonons_scattering": 6, "tunnelling_percent_of_conductivity": 3}, "ground_state": {"method": "r²SCAN", "program": "dft", "energy_above_hull_meV_per_atom": 73, "magnetic_order": "antiferromagnetic"}, "notes_on_the_results": {"notes": ["The conductivity would be 7% higher without four-phonon scattering, and unchanged in the relaxation-time approximation.", "Our own correction for the longest sound waves, which phono3py's mesh samples poorly, gives 9% of the conductivity.", "The grains' walls are taken to scatter every phonon. The conductivity in grains includes 0.16 W/(m K) of tunnelling, which was calculated again with the walls' scattering added to the modes' widths. The values by axis within one grain include tunnelling.", "By the fitted force constants, the lowest optical mode at Γ is 119 cm⁻¹, moving the atoms mostly perpendicular to c, with 79% of its kinetic energy on Sr and 12% on Pt; and the lowest mode of the waves that double the cell, at L, is 43 cm⁻¹, moving the atoms mostly perpendicular to c, with 36% of its kinetic energy on Pt, 32% on Sr, 22% on O and 10% on Mn. A mode can be low because its atoms are heavy, so these shares needn't show which atom is held most loosely.", "A separate calculation of its harmonic spectrum, by frozen waves, found no imaginary mode at its own wavevectors.", "The remaining notes are on the crystal's structure and ground state.", "Against the structure on which the magnetic orders were first compared, the lowest one's relaxation strains the crystal by up to 1.9% and shifts atoms by up to 0.08 Å.", "Without a U, the gap in r²SCAN of a compound with moments on an open d shell can be several times too narrow."]}, "run_times": {"this_property": ["Drawing of randomly displaced supercells: 2 s on 4 vCPUs (AMD EPYC).", "r²SCAN single point, 82 runs (spin-polarised): from 30 s (54 atoms, 18 k-points) to 3.0 min (90 atoms, 36 k-points) on 16 vCPUs, summing to 99 min.", "phono3py and FourPhonon, phonon Boltzmann transport with three-phonon scattering and randomly sampled four-phonon processes, after a fit of force constants to given forces (9 atoms, 1,089 three-phonon q-points): 6.3 min on 16 vCPUs (AMD EPYC).", "Together these used 28 vCPU-hours."]}}